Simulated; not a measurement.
{"formula": "Cd", "space_group": "P6_3/mmc", "property": "relaxed structure and ground state", "method": {"name": "r²SCAN+D4", "program": "dft", "in_general": "The crystal is relaxed with density functional theory in a plane-wave PAW code, using r²SCAN+D4, with spin. That is r²SCAN, a meta-GGA functional, with the D4 correction for dispersion forces. DFT starts from a learned potential's guess (PET-MAD or PET-OMat) where that lies near the starting structure, and from the starting structure too where the guess goes far. A few collinear magnetic orders are tried wherever a moment survives, and the relaxation keeps the starting symmetry unless such an order lowers it. All this is at 0 K, for perfectly ordered crystals, without zero-point energy, spin–orbit coupling or a Hubbard U. D4 adds an attraction between pairs of atoms, whose strength goes by their elements, their numbers of neighbours and their estimated charges, and a term for triples. For many elements the pairs' strength can change abruptly with the number of neighbours, which put steps of up to 40 meV per atom in the energies of their measured crystals as we scaled the cells. Such steps turned up with Be, Na, Mg, K, Ca, Cr, Mn, Fe, Co, Ni, Rb, Sr, Tc, Ru, Pd, In, Sn, Cs, Ba, Eu, Re, Os, Tl and Pb, though seldom with some of them. Smaller ones, of up to about 7 meV per atom, also turned up with some of the other elements, most often Mo and W."}, "values": {"volume_Å3_per_atom": 21.66, "density_g_per_cm3": 8.62, "formation_energy_eV_per_atom": 0.0, "band_gap_eV": 0.0, "magnetic_order": "none"}, "structure": {"cell": {"a": 2.949, "c": 5.753}, "sites": [["Cd", "2c", "1/3", "2/3", 0.25]], "relaxed_in": "r²SCAN+D4", "starting_structure": "a measured one from the Crystallography Open Database", "before_relaxation": {"space_group": "P6_3/mmc", "cell": {"a": 2.979, "c": 5.618}, "sites": [["Cd", "2c", "1/3", "2/3", 0.25]]}}, "measured": ["Measured at an unlisted temperature: a = 2.979 Å and c = 5.618 Å (Wyckoff, Crystal Structures, volume 1, 1963; COD 9008490). The relaxed volume is 0.3% larger."], "notes_on_the_results": {"notes": ["Relaxed Cd: space group P6_3/mmc, 2 atoms in the primitive cell, 21.66 Å³ per atom, 8.62 g/cm³", "Neighbours: Cd has 12 Cd (6 at 2.95 and 6 at 3.34 Å) [anticuboctahedron].", "Formation energy: 0.000 eV per atom, from hcp Cd (space group P6_3/mmc).", "Magnetism: no moments. No lower state came from starting with parallel spins.", "Band gap (r²SCAN+D4): none, so it is a metal. The density of states at the Fermi level, averaged over about 0.1 eV, is 0.22 per eV per atom."]}, "run_times": {"this_calculation": ["r²SCAN+D4 single point, 3 runs (2 atoms): from 1 s (1,372 k-points, light settings) to 5 s (1,372 k-points, spin-polarised, light settings) on 4 vCPUs (AMD EPYC), summing to 9 s.", "r²SCAN+D4 relaxation, 2 runs (2 atoms): 15 s (2,601 k-points, 8 steps) and 36 s (5,819 k-points, 10 steps) on 4 vCPUs (AMD EPYC).", "r²SCAN+D4 single point with band energies (2 atoms, 1,183 k-points, bands at 372 k-points): 3 s on 4 vCPUs (AMD EPYC).", "Together these used 4.2 vCPU-minutes."]}}